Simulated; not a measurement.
{"formula": "RuAsTe", "space_group": "P2_1", "property": "refractive index and optical absorption", "method": {"name": "r²SCAN by independent particles, moved to HSE06's gap, without excitons, local fields, phonons or spin–orbit coupling", "program": "dft", "known_error": "In our tests on 54 crystals with direct gaps over 1.2 eV, it missed the refractive index measured below the gap by 3% on average, while Abbe numbers were about a quarter too high, and absorption near the edge was often only half the measured."}, "notes": ["If p, d or f levels of Te form a band edge, spin–orbit coupling mixes them, which can brighten a weak or forbidden transition, though not one that parity forbids.", "The onsets share the error of HSE06's gap. In our tests on 13 compounds of Ru, Rh or Os without moments, to which it gave under 2.3 eV, HSE06's gap was always wider than the measured one, by 0.35 eV on average.", "Coordinates of k are in the reciprocal axes of the conventional cell."], "caution": "The crystal's structure or ground state is in some doubt; see the notes after the results.", "values": {"refractive_index_at_long_wavelengths": 4.12, "electronic_permittivity": 17.0, "refractive_index_at_589_nm": 5.01, "refractive_index_at_589_nm_by_polarisation": {"along b": 4.92, "at 49° from a": 4.95, "at 26° from c": 5.18}, "birefringence_at_long_wavelengths": 0.218, "birefringence_at_589_nm": 0.258, "abbe_number": null, "onset_of_direct_absorption_at_1_per_μm_eV": 1.72, "onset_above_band_gap_eV": 0.22, "onset_of_direct_absorption_at_10_per_μm_eV": 1.79, "direct_absorption_at_589_nm_per_μm": 21, "efficiency_of_an_ideal_solar_cell_0.5_μm_thick_by_direct_absorption_percent": 24.6}, "structure": {"cell": {"a": 6.37, "b": 6.333, "c": 6.458, "beta": 113.32}, "sites": [["Ru", "2a", 0.2182, 0, 0.4665], ["Ru", "2a", 0.2312, 0.4988, 0.9495], ["As", "2a", 0.1501, 0.3526, 0.5772], ["As", "2a", 0.3534, 0.8596, 0.8699], ["Te", "2a", 0.1607, 0.1251, 0.0689], ["Te", "2a", 0.3476, 0.621, 0.3788]], "relaxed_in": "r²SCAN", "starting_structure": "a calculated one from the Alexandria database"}, "ground_state": {"method": "r²SCAN", "program": "dft", "energy_above_hull_meV_per_atom": 82, "magnetic_order": "none"}, "notes_on_the_results": {"notes": ["Every transition is moved up by 0.49 eV, which makes the least direct gap 1.62 eV, as in HSE06. The band gap in HSE06 is 1.50 eV, and without phonons nothing is absorbed between the two.", "The transition across r²SCAN's least direct gap, at the zone-boundary point k = (0.5, 0, 0), is forbidden or nearly so: its Kane energy 2|p|²/m is under 0.01 eV. The first transition at that point whose mean Kane energy is 1 eV or more lies 1.79 eV higher.", "The polarisations' onsets lie close together: their spread, from where one reaches 1 per μm to where all do, is 0.01 eV.", "Up to 9 eV, the mean ε₂, smoothed by 0.1 eV, has a peak of 29 at 3.8 eV.", "Light of 589 nm lies above the direct gap, so the index there is the real part of a complex one, which we haven't tested and which can change fast with the wavelength. The mean index doesn't rise from 656 nm to 486, where it is 5.12 and 4.95, so it has no Abbe number.", "Sunlight (AM1.5G) offers 29.1 mA/cm² above the band gap of 1.50 eV, of which a film 500 nm thick on a mirror, with no reflection at its front, absorbs 22.4 by direct transitions. With only the radiative loss of a perfect absorber with that gap, a film's efficiency would be 24.6%.", "The remaining notes are on the crystal's structure and ground state.", "The crystal lies 82 meV per atom above another structure of this formula, one from the Materials Project in space group P2_1/c.", "Without spin–orbit coupling, a narrow gap in r²SCAN of a compound of Sb, Te, Hg or Tl can be too wide as well as too narrow."]}, "run_times": {"this_property": ["HSE06 single point with band energies (12 atoms, 72 k-points, bands at 10 k-points): 38 s on 16 vCPUs (AMD EPYC).", "r²SCAN single point with independent-particle optics (12 atoms, 150 k-points, 75-point k-mesh for the optics, 161 bands, k·p interpolation between the k-points): 3.0 min on 4 vCPUs (Intel Xeon).", "r²SCAN single point with independent-particle optics (12 atoms, 150 k-points, 1 k-point for the optics, 38 empty bands): 89 s on 4 vCPUs (Intel Xeon).", "Together these used 28 vCPU-minutes."]}}